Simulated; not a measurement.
{"formula": "La2MgAlO6", "space_group": "R-3", "property": "electric field gradients and quadrupole couplings", "method": {"name": "r²SCAN", "program": "dft", "known_error": "In our tests on 74 crystals, none a known magnet or with a U, 83 quadrupole couplings lay typically 10% from the measured ones, but small ones can be far off, and in four salts with nearly degenerate d orbitals Fe's Mössbauer splittings were mostly 1.6 to 3 times too large."}, "notes": ["The gradients are for atoms at rest. Vzz is the tensor's principal value of largest size. A coupling is the size of eQVzz/h, for the isotope's tabulated quadrupole moment Q (Stone, IAEA, INDC(NDS)-0833, 2021).", "The gradients are those of the magnetic state, whose order, uneven filling of the orbitals or slight distortion can give a site a gradient or an asymmetry that the structure's symmetry forbids. Where it makes a site's atoms differ, the largest is given. An NQR line leaves out the hyperfine field of that order, which would split it.", "The remaining notes are on the crystal's structure and ground state.", "r²SCAN can give a metal moments that are too large, or that the real one lacks, and can choose the wrong order."], "caution": "Some of these results are doubtful; see the notes after them.", "values": {"sites": {"La": {"Vzz_1e21_V_per_m2": 6.7, "asymmetry": 0.0, "isotope": "139La", "quadrupole_coupling_size_MHz": 33.4, "highest_NQR_line_MHz": 7.15}, "Mg": {"Vzz_1e21_V_per_m2": 0.4, "asymmetry": 0.0, "isotope": "25Mg", "quadrupole_coupling_size_MHz": 1.92, "highest_NQR_line_MHz": 0.575}, "Al": {"Vzz_1e21_V_per_m2": 0.31, "asymmetry": 0.0, "Vzz_axis": "along c", "isotope": "27Al", "quadrupole_coupling_size_MHz": 1.11, "highest_NQR_line_MHz": 0.332}, "O": {"Vzz_1e21_V_per_m2": 1.66, "asymmetry": 0.32, "isotope": "17O", "quadrupole_coupling_size_MHz": 1.03, "highest_NQR_line_MHz": 0.302}}}, "structure": {"cell": {"a": 5.522, "c": 13.168}, "sites": [["La", "6c", 0, 0, 0.2506], ["Mg", "3a", 0, 0, 0], ["Al", "3b", 0, 0, 0.5], ["O", "18f", 0.0137, 0.4467, 0.2476]], "relaxed_in": "r²SCAN", "starting_structure": "a calculated one from the Alexandria database"}, "ground_state": {"method": "r²SCAN", "program": "dft", "energy_above_hull_meV_per_atom": 89, "magnetic_order": "ferromagnetic"}, "notes_on_the_results": {"notes": ["By Löwdin's projections, Al's p orbital along the axis of Vzz holds 0.47 electrons, and the two across it 0.46 each on average. These counts move charge from anions to cations, so they compare only between sites with like neighbours, and to about 0.03 electron. In our tests an imbalance of under 0.2 electron followed the gradient poorly.", "At La, Mg and O, a coarser mesh of k-points may change the gradient by up to a quarter, or by 0.04 × 10²¹ V/m² where it is small.", "The remaining notes are on the crystal's structure and ground state.", "The crystal's carriers and moments are those of holes in its anions' p bands. A functional without exact exchange spreads such holes too far, and so can a hybrid on the same symmetric structure. A real crystal would probably trap them, on single anions or in bonds between two, and not be a magnetic metal."]}, "run_times": {"this_property": ["r²SCAN single point with electric field gradients, 2 runs (10 atoms, spin-polarised): 28 s (12×12×12 k-mesh) and 61 s (15×15×15 k-mesh) on 16 vCPUs (AMD EPYC).", "r²SCAN single point (10 atoms, 9×9×9 k-mesh, spin-polarised): 21 s on 16 vCPUs (AMD EPYC).", "Together these used 29 vCPU-minutes."]}}